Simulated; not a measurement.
{"formula": "Ca(BH4)2", "space_group": "Fddd", "property": "relaxed structure and formation energy", "method": {"name": "r²SCAN", "program": "dft", "known_error": "On compounds other than oxides and halides in our tests, it missed measured formation enthalpies by 0.06 eV per atom and volumes by 1.6% on average. Its competing phases and elements may have used any of our builds. Put on one zero, their energies agreed within 0.13 meV per atom in nine of ten, but about one magnetic run in fifty ended in another state."}, "notes": ["A learned potential took the relaxation's first steps, and DFT finished it. No distortion of lower symmetry was looked for, except any that an order of spins or orbitals brings, so the crystal may be unstable against one.", "The hull is built from a list of measured and predicted phases of these elements, in the same method. Most of those were relaxed by a learned potential and then loosely by DFT, which in a few left the potential's cell as it was.", "The formation energy leaves out zero-point energy, which matters with so much hydrogen.", "A label such as H1 counts that element's sites, in the structure's order.", "The formation energy is relative to fcc Ca, α-rhombohedral B and H₂ molecules.", "The gap in r²SCAN is typically 20 to 30% too narrow, by our tests."], "values": {"formation_energy_eV_per_atom": -0.405, "energy_above_hull_meV_per_atom": 0, "cohesive_energy_eV_per_atom": 3.42, "band_gap_eV": 5.38, "gap_is_direct": true, "least_direct_gap_eV": 5.38, "density_g_per_cm3": 1.11, "volume_Å3_per_atom": 9.48, "magnetic_order": "none", "dimensions_of_bonding": 3, "is_polar": false, "nearest_neighbours_Å": {"B–H": 1.21, "Ca–H": 2.31}, "neighbours": {"Ca": "12 H (4 at 2.31, 4 at 2.42 and 4 at 2.54 Å)", "B": "4 H (2 at 1.21 and 2 at 1.22 Å)", "H1": "1 B at 1.22 Å and 2 Ca at 2.42 and 2.54 Å", "H2": "1 B at 1.21 Å and 1 Ca at 2.31 Å"}, "lowest_mixture_of_other_formulas": [{"formula": "H2", "share_of_atoms": 0.394}, {"formula": "CaB12H12", "space_group": "C2/c", "share_of_atoms": 0.379, "formation_energy_eV_per_atom": -0.361, "structure_is_from": "the Materials Project"}, {"formula": "CaH2", "space_group": "Pnma", "share_of_atoms": 0.227, "formation_energy_eV_per_atom": -0.673, "structure_is_from": "the Materials Project"}], "energy_above_that_mixture_meV_per_atom": -115}, "measured": ["Measured on Ca(BH4)2 (phase not stated): density 1.069 g/cm³."], "structure": {"origin_choice": 2, "cell": {"a": 7.356, "b": 8.741, "c": 12.969}, "sites": [["Ca", "8a", 0.125, 0.125, 0.125], ["B", "16g", 0.125, 0.125, 0.3487], ["H", "32h", 0.0118, 0.3779, 0.5449], ["H", "32h", 0.1109, 0.0125, 0.4031]], "relaxed_in": "r²SCAN", "before_relaxation": {"source": "a calculated one from the Materials Project", "space_group": "Fddd", "origin_choice": 2, "cell": {"a": 7.502, "b": 8.79, "c": 13.178}, "sites": [["Ca", "8a", 0.125, 0.125, 0.125], ["B", "16g", 0.125, 0.125, 0.3457], ["H", "32h", 0.0104, 0.3749, 0.5428], ["H", "32h", 0.115, 0.0126, 0.3999]]}}, "notes_on_the_results": {"notes": ["Through its 12 H, Ca shares edges with 4 Ca and 6 B. Through its 4 H, B shares edges with 3 Ca.", "Another structure of this formula, one from the Materials Project in space group Fdd2, is level with the crystal, and has nearly the same volume.", "The relaxed crystal is itself among the listed phases, one from the Materials Project, and the Materials Project or the COD lists a sample in its space group.", "No moments survive from a start with parallel spins.", "The band gap is direct, at Γ."]}, "run_times": {"relaxation_and_ground_state": ["r²SCAN single point, 2 runs (22 atoms): 7 s (45 k-points, spin-polarised) and 9 s (189 k-points) on 4 vCPUs (AMD EPYC).", "r²SCAN relaxation (22 atoms, 45 k-points, 6 steps): 8 s on 4 vCPUs (Intel Xeon).", "r²SCAN single point with band energies (22 atoms, 45 k-points, bands at 67 k-points): 6 s on 16 vCPUs (AMD EPYC).", "r²SCAN single point with band energies (22 atoms, 45 k-points, bands at 4 k-points): 6 s on 4 vCPUs (AMD EPYC).", "Together these used 3.6 vCPU-minutes."]}}